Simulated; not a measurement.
{"material": "amorphous Zr₇₁Ti₁₄Al₉Hf₆ oxide", "nominal_atomic_percent": {"Al": 3.05, "Hf": 2.03, "O": 66.16, "Ti": 4.74, "Zr": 24.03}, "how_its_cells_were_made": "The learned potential PET-MAD-S 1.6 cooled 6 melts of about 100 atoms (starting temperature 3500 to 3900 K) at 78 to 250 K/ps, with its pressure corrected to DFT's, to 45% of their starting temperature, and then to 300 K in a few ps. VASP, in r²SCAN+rVV10 without spin, then relaxed each glass's atoms and volume at 0 K. Springs kept the hot anions from pairing. So fast a quench leaves more disorder than a real glass has, and the composition may really crystallise or unmix.", "cell": "Number 1 of 6. One cell's values scatter about the glass's.", "atoms_in_the_cell": {"Al": 2, "Hf": 2, "O": 65, "Ti": 5, "Zr": 24}, "structure": {"method": "A learned potential's quench, last relaxed in r²SCAN+rVV10 by our DFT code.", "cubic_cell_side_angstrom": 10.586, "positions_angstrom": {"Al": [[1.04, 3.36, 10.34], [3.39, 1.12, 5.96]], "Hf": [[10.45, 6.35, 10.48], [7.36, 5.65, 6.06]], "O": [[7.2, 8.19, 8.63], [2.82, 8.62, 2.3], [2.8, 9.52, 10.18], [8.85, 4.21, 6.23], [8.65, 10.25, 3.29], [8.75, 1.75, 1.33], [9.74, 1.26, 6.12], [9.73, 6.83, 1.8], [3.46, 5.27, 4.45], [9.05, 5.39, 9.29], [8.75, 2.4, 3.87], [8.03, 6.69, 4.37], [7.92, 9.6, 5.8], [10.51, 9.32, 6.73], [3.5, 3.96, 7.5], [2.09, 8.04, 5.21], [4.67, 1.38, 7.12], [6.83, 6.28, 0.33], [1.39, 6.14, 3.06], [5.37, 9.52, 7.1], [5.17, 8.85, 1.32], [8.82, 6.78, 7.01], [6.07, 0.51, 9.13], [4.07, 6.3, 9.21], [5.84, 2.38, 3.73], [3.4, 1.37, 9.77], [3.62, 3.42, 2.38], [0.48, 9.93, 9.13], [7.87, 9.99, 0.71], [10.16, 8.29, 3.84], [5.75, 4.29, 5.75], [9.19, 8.06, 10.34], [8.2, 4.29, 1.1], [4.85, 8.26, 4.04], [7.99, 2.96, 9.39], [6.11, 7.23, 6.02], [3.41, 0.34, 4.38], [5.47, 3.54, 9.75], [0.74, 0.61, 4.02], [3.36, 8.43, 7.82], [2.24, 0.4, 7.14], [0.36, 5.77, 5.46], [0.88, 4.68, 9.1], [9.3, 4.89, 3.34], [1.85, 6.6, 0.21], [0.33, 4.56, 0.95], [6.17, 10.32, 3.58], [1.05, 2.26, 1.41], [3.88, 6.29, 1.83], [6.06, 5.06, 3.16], [0.24, 7.21, 8.49], [0.74, 3.33, 4.0], [5.06, 8.62, 9.61], [6.58, 5.25, 8.02], [2.02, 5.94, 7.24], [3.2, 0.83, 1.74], [0.61, 1.9, 9.47], [0.61, 3.39, 6.71], [2.77, 3.92, 10.48], [6.1, 1.52, 1.11], [7.39, 7.97, 2.31], [0.38, 9.94, 1.4], [8.62, 0.11, 8.45], [7.06, 2.19, 6.89], [3.08, 2.67, 5.11]], "Ti": [[2.84, 5.07, 8.79], [5.02, 3.92, 4.03], [7.46, 4.64, 9.88], [10.31, 6.42, 3.82], [9.85, 2.93, 5.32]], "Zr": [[2.16, 1.77, 3.33], [4.1, 10.35, 8.62], [7.69, 1.14, 10.19], [9.79, 3.23, 2.18], [2.43, 5.03, 1.72], [6.8, 8.33, 0.17], [2.14, 4.41, 5.73], [5.6, 3.3, 7.63], [5.36, 7.53, 7.88], [9.38, 8.92, 1.83], [9.93, 10.07, 4.84], [6.91, 0.27, 7.16], [3.57, 7.83, 0.37], [4.33, 9.98, 2.77], [10.26, 5.31, 7.45], [3.16, 7.26, 3.76], [9.18, 8.51, 8.29], [0.3, 0.78, 7.81], [4.38, 2.46, 0.51], [7.67, 5.88, 2.31], [1.49, 0.35, 0.18], [7.29, 1.26, 2.84], [1.63, 8.08, 7.08], [6.85, 8.48, 4.38]]}}, "density": {"method": "The volume that VASP's r²SCAN+rVV10 gave after the learned potential's quench.", "known_error": "It was 4% from the measured density (root mean square) in 45 oxide glasses and dense films.", "g_per_cm3": 5.43}, "thermal_conductivity": {"method": "Calculated by the harmonic theory of Allen and Feldman, in r²SCAN+rVV10 without spin, by our plane-wave PAW DFT code. That relaxed the cell's atoms again at its volume, to 0.003 eV/Å, and found its force constants by perturbation theory, at 500 eV and Γ. They were interpolated to 4×4×4 wavevectors, with the long-ranged forces of the Born charges. A mode's diffusivity sums its couplings to the others by the heat flux, and we gave that sum's delta function a Gaussian's standard deviation of 1.2 meV, which is four spacings of the lower half of the modes. The modes have Bose–Einstein statistics, and the structure is frozen at every temperature. Anharmonicity, the long free paths of sound waves, any electrons' heat and a film's interfaces are left out.", "known_error": "It usually reads low, and it failed its check on films. For about 55 bulk oxide glasses at room temperature, it gave a median 0.8 of the measured value, and 0.65 to 1.1 for eight in ten. About a quarter of those were measured as diffusivities, which we multiplied by our own heat capacities. For 19 oxide and nitride films the median was 0.8 too, but that range was 0.5 to 1.6, and it predicted the changes between one laboratory's films no better than assuming none. In–Zn and In–Ga–Zn oxides read 0.45 to 0.75, and no oxide of Hf or Zr could be checked. Other temperatures are nearly unchecked, and the cold values can be much lower still, as Si₃N₄'s was at 100 K.", "at_300_k_w_per_m_k": 1.06, "along_x_y_and_z_at_300_k_w_per_m_k": [1.0, 1.08, 1.09], "by_temperature_w_per_m_k": {"100 K": 0.477, "150 K": 0.7, "200 K": 0.861, "250 K": 0.976, "300 K": 1.06, "400 K": 1.16, "500 K": 1.21, "600 K": 1.25}}, "dielectric_response": {"method": "Perturbation theory in r²SCAN+rVV10 by our DFT code, on a shifted 2×2×2 mesh, with the ions' part from the harmonic modes at Γ. One soft mode can dominate that part in a cell.", "known_error": "These weren't themselves checked against measurements. In 356 oxide cells both constants were a median 2% above those of a method in VASP, whose static constant erred by about 25% against measured oxides. That one was 1.6 to 1.8 times too high for five of nine films with much La or Zr, and only 0.4 to 0.6 of the four highest measured constants, those of Nb₂O₅, SrTa₂O₆, LaLuO₃ and a bismuth borate.", "electronic_dielectric_constant": 4.76, "static_dielectric_constant": 25.1, "mean_born_charges_e": {"Al": 3.04, "Hf": 5.23, "O": -2.57, "Ti": 5.11, "Zr": 5.22}}, "notes_on_the_results": {"remarks": ["1 of the 6 melts showed Bragg peaks at first, and ended amorphous only when cooled again, faster."]}, "run_times": ["r²SCAN+rVV10 relaxation, perturbation theory with a field and Allen–Feldman sums in our DFT code (98 atoms): 593 s on 16 vCPUs (AMD EPYC)."]}